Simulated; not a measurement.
{"material": "Mo(110) on CeO₂(110) (fluorite structure)", "family": "metal films on oxides and halides", "design": {"metal": "Mo(110)", "substrate": "CeO2(110)"}, "interface": "Mo(110) on CeO₂(110) (fluorite structure)", "metal_structure": "bcc", "model": "A clean film on a clean face, at 0 K. It is strained to a common cell with at least six of its atoms to a layer, and never to a smaller one or a multiple of that, even where the two lattices match, so it usually meets the face at many different sites. The work of adhesion is the work to part them, or twice the metal's surface energy if that is less. The contact angle follows from it by the Young–Dupré equation.", "method": "r²SCAN+rVV10 with PAW at 450 eV, in the DFT code. The learned potential PET-MAD searched for the face's reconstruction and the film's placing, and DFT relaxed the lowest that it found, with the ceramic's lower half held and the film's outer layers rigid. There is no dipole correction. Each material's crystal and surface energy, and an insulator's band edges, were calculated once beforehand, and aren't among this design's timed runs.", "check_against_measurements": {"summary": "The work of adhesion was compared with published wetting, mostly read at second hand (Harding 1970, Ogino 1973, Li 1992, Gladkikh 2015, and others). Nearly all is of liquid drops, whose works were divided by 0.78, the median ratio of the liquids' measured tensions to the calculated surface energies. On 46 pairs, changes were 0.73 J/m² off, against 0.84 for predicting none, but changes of substrate alone were no better than predicting none, and Fe, Co and Ni on silica came out about 1 J/m² too low. So the least change is supported only for a change of metal. A single contact angle, fitted to all pairs, does better, at 0.60. Pairs that reacted in the laboratory were left out, though some are allowed here, such as Ti on MgO. The angle was not scored, and the height and the barrier are unchecked. Three pairs that were found later, on Y₂O₃ and BaTiO₃, were missed by 0.4 to 0.6 J/m², and leave those figures nearly as they are. Only 16 of the listed crystals were compared, so the rest are unchecked, as are films of Sb, Bi and compounds.", "properties": {"work of adhesion": {"bar": "missed, with an error in a change of 0.73 J/m² where at most 0.45 was allowed, and 73% of signs right where 80% were needed", "least_change_taken_as_resolved": "0.8 J/m²"}}, "failed": {"a work of adhesion's change between two substrates": "an error in a change of 0.68 J/m², against a bar of 0.45 and 0.60 for predicting no change"}}, "warnings": ["A barrier below about 1 eV may be no barrier at all, since r²SCAN's Fermi level stops near its own conduction edge, which lies up to 0.8 eV below HSE06's.", "There is no Hubbard U, and no spin unless the metal is a magnet, so electrons that pass to the oxide's cations are poorly described."], "work_of_adhesion_J_per_m2": 2.37, "work_to_part_J_per_m2": 2.37, "work_to_part_before_sides_relax_J_per_m2": 4.92, "work_to_part_by_PET_MAD_J_per_m2": 2.04, "given_back_as_sides_relax_J_per_m2": {"film": 0.22, "ceramic": 2.33}, "contact_angle_degrees": 107, "metal_surface_energy_J_per_m2": 3.37, "ceramic_surface_energy_mean_of_both_faces_J_per_m2": 1.46, "first_layer_above_highest_ceramic_atom_angstrom": 1.35, "first_layer_to_nearest_ceramic_atom": {"Mo–Ce": {"least_angstrom": 2.81, "mean_angstrom": 3.19, "film_atoms": 6, "film_atoms_near_the_least": 2, "near_means_within_angstrom": 0.35}, "Mo–O": {"least_angstrom": 2.09, "mean_angstrom": 2.14, "film_atoms": 6, "film_atoms_near_the_least": 6, "near_means_within_angstrom": 0.35}}, "in_the_top_angstrom_of_a_cell_of_the_bare_face": "2 O and 1 Ce", "area_angstrom2": 41.6, "film_principal_strains": [-0.0043, -0.0043], "angle_as_laid_between_film_shortest_in_plane_bond_and_face_shortest_repeat_degrees": 19.5, "k_mesh": [5, 3, 1], "electron_barrier_with_HSE06_edges_eV": 0.54, "ceramic_HSE06_gap_on_its_mesh_eV": 3.7, "barrier_range_over_the_middle_atoms_eV": 1.13, "barrier_definition": "The bulk's HSE06 conduction edge, lined up on the electrostatic potential at the slab's middle atoms, less the slab's r²SCAN+rVV10 Fermi level. The range is the span of those atoms' line-ups. That span is between single sites of a thin, relaxed slab, and isn't the mean's error. In 173 test designs the innermost atoms alone moved the mean by at most about 0.25 eV.", "bulk_HSE06_and_r2SCAN_edges_seconds_on_16_CPUs": 5, "structure_relaxed_by_PET_MAD": {"cell_angstrom": [[0.0, 5.421, 0.0], [-7.666, 0.0, 0.0], [0.0, 0.0, 27.84]], "elements": ["Ce", "Ce", "O", "O", "O", "O", "Ce", "Ce", "O", "O", "O", "O", "Ce", "Ce", "O", "O", "O", "O", "Ce", "Ce", "O", "O", "O", "O", "Ce", "Ce", "O", "O", "O", "O", "Mo", "Mo", "Mo", "Mo", "Mo", "Mo", "Mo", "Mo", "Mo", "Mo", "Mo", "Mo", "Mo", "Mo", "Mo", "Mo", "Mo", "Mo", "Mo", "Mo", "Mo", "Mo", "Mo", "Mo"], "positions_angstrom": [[-1.918, 2.711, 5.626], [-5.751, 2.711, 5.626], [-3.831, 1.43, 5.5], [-7.665, 1.43, 5.5], [-3.833, 3.998, 5.504], [-7.666, 3.998, 5.504], [-3.832, 5.421, 7.311], [-7.666, 5.421, 7.311], [-1.916, 4.057, 7.382], [-5.75, 4.057, 7.382], [-1.916, 1.362, 7.381], [-5.75, 1.362, 7.381], [-1.917, 2.71, 9.304], [-5.75, 2.71, 9.304], [-3.833, 1.355, 9.305], [0.0, 1.355, 9.305], [-3.833, 4.066, 9.305], [0.0, 4.066, 9.305], [-3.835, 5.419, 11.046], [0.003, 5.427, 11.221], [-1.962, 4.092, 11.299], [-5.697, 4.067, 11.36], [-1.963, 1.344, 11.314], [-5.702, 1.339, 11.348], [-1.828, 2.731, 13.064], [-5.858, 2.708, 13.126], [-3.648, 4.499, 14.267], [-0.032, 4.026, 13.447], [-3.703, 1.851, 14.273], [-0.023, 1.372, 13.43], [-7.734, 4.086, 15.531], [-7.793, 6.632, 15.49], [-10.353, 5.832, 15.585], [-12.903, 4.738, 15.692], [-10.43, 3.149, 15.73], [-12.901, 7.387, 15.818], [-6.542, 3.052, 17.862], [-6.54, 5.75, 17.885], [-9.043, 4.914, 17.835], [-11.614, 3.98, 17.877], [-9.036, 7.614, 17.829], [-11.599, 6.664, 17.887], [-7.783, 3.973, 20.118], [-7.783, 6.684, 20.118], [-10.338, 5.78, 20.118], [-12.894, 4.877, 20.118], [-10.338, 3.07, 20.118], [-12.894, 7.587, 20.118], [-6.505, 3.07, 22.34], [-6.505, 5.78, 22.34], [-9.061, 4.877, 22.34], [-11.616, 3.973, 22.34], [-9.061, 7.587, 22.34], [-11.616, 6.684, 22.34]]}, "structure_relaxed_by_DFT": {"cell_angstrom": [[0.0, 5.421, 0.0], [-7.666, 0.0, 0.0], [0.0, 0.0, 27.84]], "elements": ["Ce", "Ce", "O", "O", "O", "O", "Ce", "Ce", "O", "O", "O", "O", "Ce", "Ce", "O", "O", "O", "O", "Ce", "Ce", "O", "O", "O", "O", "Ce", "Ce", "O", "O", "O", "O", "Mo", "Mo", "Mo", "Mo", "Mo", "Mo", "Mo", "Mo", "Mo", "Mo", "Mo", "Mo", "Mo", "Mo", "Mo", "Mo", "Mo", "Mo", "Mo", "Mo", "Mo", "Mo", "Mo", "Mo"], "positions_angstrom": [[-1.918, 2.711, 5.626], [-5.751, 2.711, 5.626], [-3.831, 1.43, 5.5], [-7.665, 1.43, 5.5], [-3.833, 3.998, 5.504], [-7.666, 3.998, 5.504], [-3.832, 5.421, 7.311], [-7.666, 5.421, 7.311], [-1.916, 4.057, 7.382], [-5.75, 4.057, 7.382], [-1.916, 1.362, 7.381], [-5.75, 1.362, 7.381], [-1.917, 2.71, 9.304], [-5.75, 2.71, 9.304], [-3.833, 1.355, 9.305], [0.0, 1.355, 9.305], [-3.833, 4.066, 9.305], [0.0, 4.066, 9.305], [-3.833, 5.422, 11.054], [0.001, 5.429, 11.212], [-1.956, 4.089, 11.283], [-5.701, 4.07, 11.355], [-1.972, 1.358, 11.32], [-5.691, 1.354, 11.349], [-1.836, 2.741, 13.035], [-5.87, 2.723, 13.099], [-3.635, 4.51, 14.192], [-0.03, 4.037, 13.387], [-3.687, 1.848, 14.252], [-0.027, 1.37, 13.368], [-7.716, 4.018, 15.513], [-7.784, 6.645, 15.452], [-10.377, 5.836, 15.558], [-12.892, 4.737, 15.653], [-10.424, 3.169, 15.678], [-12.898, 7.415, 15.741], [-6.532, 3.05, 17.834], [-6.532, 5.753, 17.845], [-9.048, 4.889, 17.803], [-11.616, 3.966, 17.837], [-9.044, 7.588, 17.807], [-11.603, 6.66, 17.827], [-7.78, 3.974, 20.06], [-7.78, 6.685, 20.06], [-10.336, 5.781, 20.06], [-12.891, 4.878, 20.06], [-10.336, 3.071, 20.06], [-12.891, 7.588, 20.06], [-6.502, 3.071, 22.283], [-6.502, 5.781, 22.283], [-9.058, 4.878, 22.283], [-11.613, 3.974, 22.283], [-9.058, 7.588, 22.283], [-11.613, 6.685, 22.283]]}, "notes_on_the_results": {"warnings": ["The ceramic's top, from which the height is taken, is at its highest O, and 1.14 Å above the bare face's. Of the atoms in its outer 1 Å, 4 of 4 O have risen by 0.26 to 1.15 Å and 1 of 2 Ce has risen by 0.12 Å. The rest have kept their heights within 0.1 Å."]}, "run_times": ["search of a film's placings with PET-MAD (54 atoms): 62 s on 16 vCPUs (AMD EPYC).", "r²SCAN+rVV10 relaxation of a slab, 3 runs (30 to 54 atoms): 108 to 2,317 s each on 16 vCPUs (AMD EPYC, Intel Xeon).", "r²SCAN+rVV10 relaxation of a slab, 2 runs (24 atoms): 37 to 80 s each on 16 vCPUs (AMD EPYC).", "r²SCAN+rVV10 levels of a slab (54 atoms): 189 s on 16 vCPUs (Intel Xeon)."]}